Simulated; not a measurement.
{"material": "amorphous SiO₂/largely crystalline HfO₂ with an oxide layer of 75% Tc and 25% Ge", "family": "dipole layers between amorphous silica and largely crystalline hafnia", "design": {"dopant": "Ge", "codopant": "Tc", "share": 75}, "added_cations_1e14_per_cm2": {"Ge": 1.81, "Tc": 5.44}, "method": "Learned potentials made this structure. NEP89 quenched the two films, and PET-MAD relaxed them, and then, with every mass set to 25 u, melted the middle of the stack at 5000 K, held it at 3200 K for 4.5 ps, cooled it to 1400 K in 9 ps and then to 100 K, and relaxed it. r²SCAN at 500 eV (PAW, Γ point, dipole correction) then relaxed it for up to 12 steps, towards 0.12 eV/Å. Atoms tagged 0 stayed where the potentials put them, and those tagged 2 moved as one body. The undoped stacks' and crystalline oxides' values were calculated beforehand in the DFT code, with the same PAW files. A threshold shift is the vacuum step of a blank, which is the same stack with a layer of HfO₂, less this stack's. In trials with Tc alone, no chain of bonds joined the silica to the hafnia in 8 of 11 cells. The shift of such a cell is that of two separate faces with the oxide between them, and not of a bonded gate stack.", "check_against_measurements": "This method missed its check: for six elements, differences between mean shifts were 0.32 V off, where 0.25 was allowed and predicting no change gives 0.44. That supports a large change's direction, and not its size. The other quantities are unchecked. No measured shift was compared for Ge. No measured shift was compared for Tc.", "limits": "There is no silicon channel, gate metal or fixed charge, and the layer was put at the interface by hand. The potentials have no explicit long-range electrostatics. PET-MAD's energies favour large dipoles more than r²SCAN's do, so it probably exaggerates differences between layers. The slab's free faces can set its gap. The melt's height is fixed by an assumed volume for each oxide, which the added thickness mostly repeats.", "note": "This is one small glass. Its step scatters from glass to glass by 0.6 to 1.2 V, depending on the layer, so only the mean of many is a prediction. A state's shares are as the DFT code divides it among the atoms, and another division would give other shares.", "zero_of_the_shifts": "The blank only adds HfO₂ to HfO₂, which should shift nothing, yet its vacuum step lies 0.26 ± 0.05 V from that of the stack with no layer, for an unknown cause. So the zero of these shifts is unsure by about that much, and those from the blank were mostly more negative than the measured ones.", "r2SCAN": {"vacuum_step_hafnia_less_silica_eV": -2.123, "slab_gap_eV": 1.201, "highest_filled_state_shares": {"O": 0.95, "Si": 0.0, "Hf": 0.05, "Ge": 0.0, "Tc": 0.0}, "lowest_empty_state_shares": {"O": 0.48, "Si": 0.0, "Hf": 0.03, "Ge": 0.0, "Tc": 0.49}, "threshold_shift_V": 1.356, "largest_force_left_eV_per_angstrom": 0.104, "dopants": {"Ge": {"effective_coordination_number": 4.86, "oxygen_bond_angstrom": 1.825, "share_of_its_oxygens_on_Si": 0.0, "share_of_its_oxygens_on_Hf": 0.8}, "Tc": {"effective_coordination_number": 4.07, "oxygen_bond_angstrom": 1.73, "share_of_its_oxygens_on_Si": 0.0, "share_of_its_oxygens_on_Hf": 0.48}}, "Si_O_Si_bridges": 48, "oxygens_on_one_Si": 0, "O_O_bonds": 0}, "structure_from_the_learned_potentials": {"cell_angstrom": [10.5, 10.5, 32.0], "elements": "O Si Si O O Si Si O O Si O O O O O O Si Si O O O O O Si O O O O O Si O O Si Si Si O O O O O Si O Si O O Si O Si O O O O O O Si Si Si O Si O Si O O O O O Si Si Si O O O O O Hf O O O O O Hf O Hf O Hf O O O O Hf O O O O O Hf O Hf Hf O Hf O O Hf Hf O O O O Hf O O Hf O O Hf Hf O Hf Hf O Hf Hf O O O Hf O O O O Hf O Hf O O Hf Hf O O O O O O O O O Ge O Tc O O O O Tc O O O O O O O O O Tc O Ge Tc Tc O O O O O Tc O O", "tags": "100010010110110111110011000011111010011100101100100110011100101100100111222212212121221211222221122221211212112212211212111111212112211222111111111111111111111111111111111111111", "positions_angstrom": [[1.143, 3.626, 10.892], [0.858, 0.258, 6.748], [0.683, 7.931, 6.4], [0.767, 7.976, 8.031], [7.337, 2.63, 12.719], [5.648, 7.048, 6.655], [1.409, 3.101, 6.813], [9.188, 5.46, 18.401], [6.904, 7.275, 5.603], [3.151, 1.492, 12.077], [0.255, 9.384, 12.271], [8.52, 2.298, 8.276], [4.652, 2.1, 12.316], [6.192, 0.171, 12.278], [2.857, 6.079, 8.12], [2.807, 10.423, 12.379], [2.563, 6.262, 12.301], [6.189, 1.733, 11.94], [9.506, 7.18, 11.358], [1.963, 8.963, 10.33], [10.346, 3.455, 6.555], [1.143, 9.414, 5.866], [2.183, 2.436, 12.979], [9.572, 8.8, 11.311], [4.306, 6.373, 5.999], [8.108, 4.556, 7.054], [7.948, 8.412, 7.687], [8.141, 2.042, 5.803], [8.087, 9.217, 11.716], [7.694, 2.615, 9.626], [8.722, 4.85, 11.938], [2.234, 6.186, 10.702], [5.285, 6.792, 11.484], [8.178, 8.204, 6.067], [6.529, 9.416, 11.342], [1.36, 10.481, 8.271], [1.685, 6.778, 5.872], [2.825, 1.697, 10.484], [6.429, 9.464, 9.704], [2.249, 7.796, 12.743], [8.206, 0.493, 6.356], [6.148, 6.028, 7.803], [8.767, 3.271, 12.183], [6.993, 0.261, 7.451], [1.692, 5.076, 13.019], [1.854, 9.169, 11.958], [1.627, 2.932, 8.4], [8.802, 3.104, 6.879], [9.939, 9.342, 9.821], [5.395, 8.51, 7.384], [6.852, 3.969, 9.305], [8.91, 2.63, 10.699], [4.706, 6.517, 9.985], [9.749, 0.4, 6.87], [2.838, 5.842, 6.526], [2.269, 3.08, 9.859], [8.356, 6.095, 11.014], [6.828, 6.357, 11.464], [6.639, 9.308, 8.12], [1.596, 1.596, 6.18], [1.143, 3.598, 12.527], [2.412, 4.269, 6.24], [5.39, 8.368, 11.806], [6.523, 1.745, 10.329], [9.667, 7.594, 5.877], [8.064, 9.692, 5.361], [3.343, 5.74, 9.609], [0.899, 9.18, 9.122], [7.376, 5.182, 8.372], [8.389, 5.962, 9.38], [10.155, 3.11, 13.02], [3.507, 4.13, 9.74], [4.541, 6.53, 24.827], [4.211, 8.28, 26.638], [3.062, 10.03, 26.212], [7.02, 4.78, 26.592], [1.996, 9.566, 17.875], [9.464, 8.283, 26.635], [7.063, 10.033, 24.632], [5.507, 4.68, 15.769], [0.399, 1.28, 25.106], [0.679, 8.234, 22.888], [5.656, 4.779, 25.114], [3.284, 9.222, 21.533], [3.066, 3.03, 26.21], [1.768, 4.785, 26.588], [3.069, 1.261, 22.39], [7.068, 6.524, 24.63], [8.341, 8.33, 22.83], [7.404, 10.096, 22.449], [4.539, 3.03, 24.819], [4.537, 10.033, 24.828], [9.79, 6.534, 24.822], [1.766, 1.28, 26.578], [9.463, 4.785, 26.639], [10.454, 6.436, 22.166], [5.835, 10.19, 20.989], [8.319, 6.53, 26.215], [5.654, 1.282, 25.117], [9.461, 1.276, 26.634], [8.317, 3.031, 26.22], [4.016, 2.894, 19.737], [1.813, 3.034, 24.626], [1.778, 3.048, 22.481], [5.664, 10.154, 18.463], [7.069, 3.031, 24.634], [0.657, 4.742, 23.032], [9.789, 3.034, 24.83], [8.556, 4.917, 22.731], [10.04, 1.296, 20.873], [9.783, 10.03, 24.817], [7.022, 8.28, 26.584], [7.502, 3.204, 22.637], [1.813, 10.027, 24.625], [1.818, 6.53, 24.626], [4.704, 1.411, 21.305], [7.367, 6.6, 22.558], [4.208, 1.285, 26.638], [5.018, 8.208, 20.995], [3.065, 6.529, 26.213], [0.386, 4.078, 16.628], [1.798, 10.02, 22.572], [4.885, 4.746, 21.024], [5.918, 1.246, 23.001], [8.888, 6.634, 20.914], [6.25, 6.456, 20.808], [0.404, 4.784, 25.111], [4.751, 9.148, 16.906], [1.77, 8.282, 26.582], [8.496, 1.431, 22.441], [3.676, 8.105, 19.289], [8.317, 10.03, 26.214], [7.019, 1.284, 26.593], [7.784, 6.928, 19.157], [5.813, 8.231, 22.866], [4.21, 4.776, 26.633], [0.403, 8.284, 25.107], [5.651, 8.281, 25.114], [6.465, 4.528, 19.1], [8.522, 10.12, 20.683], [5.937, 4.894, 22.917], [6.315, 8.416, 19.298], [3.497, 3.871, 22.035], [0.74, 2.83, 20.849], [6.079, 3.059, 21.201], [2.687, 10.041, 15.225], [1.416, 7.999, 20.02], [8.791, 9.978, 18.892], [3.384, 3.739, 17.189], [2.547, 6.511, 19.892], [1.481, 6.116, 18.174], [7.007, 6.574, 17.282], [9.095, 8.293, 18.61], [1.152, 10.447, 20.659], [7.33, 3.02, 19.098], [2.681, 7.479, 16.06], [8.212, 4.814, 15.384], [8.061, 2.903, 17.615], [1.251, 5.656, 20.771], [3.803, 0.294, 19.545], [6.281, 1.618, 19.181], [7.467, 10.344, 17.788], [4.196, 6.075, 12.476], [1.884, 1.765, 18.107], [6.823, 5.729, 15.701], [8.568, 2.987, 20.348], [2.464, 9.528, 19.739], [3.452, 2.345, 18.099], [0.062, 5.578, 17.291], [3.662, 6.572, 21.413], [9.84, 0.85, 18.896], [0.579, 1.191, 22.94], [6.585, 6.84, 14.446], [10.273, 6.679, 16.061], [3.029, 9.046, 16.518], [4.552, 1.267, 17.248], [3.765, 5.483, 19.175]]}, "structure_after_r2SCAN": {"cell_angstrom": [10.5, 10.5, 32.0], "elements": "O Si Si O O Si Si O O Si O O O O O O Si Si O O O O O Si O O O O O Si O O Si Si Si O O O O O Si O Si O O Si O Si O O O O O O Si Si Si O Si O Si O O O O O Si Si Si O O O O O Hf O O O O O Hf O Hf O Hf O O O O Hf O O O O O Hf O Hf Hf O Hf O O Hf Hf O O O O Hf O O Hf O O Hf Hf O Hf Hf O Hf Hf O O O Hf O O O O Hf O Hf O O Hf Hf O O O O O O O O O Ge O Tc O O O O Tc O O O O O O O O O Tc O Ge Tc Tc O O O O O Tc O O", "tags": "100010010110110111110011000011111010011100101100100110011100101100100111222212212121221211222221122221211212112212211212111111212112211222111111111111111111111111111111111111111", "positions_angstrom": [[1.132, 3.624, 10.888], [0.858, 0.258, 6.748], [0.683, 7.931, 6.4], [0.767, 7.976, 8.031], [7.323, 2.634, 12.712], [5.648, 7.048, 6.655], [1.409, 3.101, 6.813], [9.128, 4.988, 18.217], [6.904, 7.275, 5.603], [3.138, 1.489, 12.066], [0.249, 9.379, 12.275], [8.52, 2.298, 8.276], [4.639, 2.094, 12.306], [6.191, 0.175, 12.281], [2.857, 6.079, 8.12], [2.798, 10.422, 12.388], [2.547, 6.258, 12.287], [6.177, 1.735, 11.93], [9.487, 7.183, 11.368], [1.963, 8.961, 10.333], [10.346, 3.455, 6.555], [1.143, 9.414, 5.866], [2.175, 2.436, 12.972], [9.567, 8.799, 11.309], [4.306, 6.373, 5.999], [8.108, 4.556, 7.054], [7.948, 8.412, 7.687], [8.141, 2.042, 5.803], [8.086, 9.232, 11.718], [7.69, 2.612, 9.621], [8.72, 4.842, 11.926], [2.218, 6.192, 10.694], [5.278, 6.79, 11.483], [8.178, 8.204, 6.067], [6.53, 9.421, 11.339], [1.36, 10.481, 8.271], [1.685, 6.778, 5.872], [2.811, 1.693, 10.48], [6.43, 9.456, 9.707], [2.243, 7.794, 12.742], [8.206, 0.493, 6.356], [6.148, 6.028, 7.803], [8.761, 3.265, 12.178], [6.993, 0.261, 7.451], [1.68, 5.074, 13.014], [1.845, 9.168, 11.954], [1.627, 2.932, 8.4], [8.802, 3.104, 6.879], [9.939, 9.341, 9.824], [5.395, 8.51, 7.384], [6.852, 3.969, 9.305], [8.901, 2.614, 10.701], [4.692, 6.53, 9.988], [9.749, 0.4, 6.87], [2.838, 5.842, 6.526], [2.263, 3.081, 9.855], [8.344, 6.094, 11.014], [6.813, 6.329, 11.478], [6.639, 9.308, 8.12], [1.596, 1.596, 6.18], [1.133, 3.597, 12.517], [2.412, 4.269, 6.24], [5.403, 8.362, 11.82], [6.515, 1.742, 10.324], [9.667, 7.594, 5.877], [8.064, 9.692, 5.361], [3.334, 5.742, 9.608], [0.899, 9.18, 9.122], [7.376, 5.182, 8.372], [8.377, 5.969, 9.384], [10.149, 3.109, 13.017], [3.501, 4.133, 9.759], [4.592, 5.985, 24.697], [4.262, 7.734, 26.508], [3.113, 9.485, 26.082], [7.071, 4.235, 26.462], [2.006, 8.973, 17.762], [9.515, 7.738, 26.505], [7.114, 9.488, 24.502], [5.445, 4.21, 15.51], [0.45, 0.735, 24.976], [0.684, 7.713, 22.78], [5.706, 4.234, 24.984], [3.315, 8.654, 21.441], [3.116, 2.484, 26.08], [1.819, 4.24, 26.458], [3.132, 0.727, 22.218], [7.119, 5.979, 24.5], [8.464, 7.627, 22.719], [7.587, 9.467, 22.369], [4.59, 2.485, 24.689], [4.588, 9.488, 24.698], [9.841, 5.988, 24.692], [1.817, 0.735, 26.448], [9.514, 4.24, 26.509], [10.224, 5.942, 22.2], [5.944, 9.593, 21.163], [8.37, 5.985, 26.085], [5.704, 0.737, 24.987], [9.512, 0.731, 26.504], [8.368, 2.486, 26.09], [4.043, 2.242, 19.571], [1.864, 2.489, 24.496], [1.796, 2.518, 22.353], [5.701, 9.626, 18.028], [7.12, 2.486, 24.504], [0.656, 4.233, 22.888], [9.84, 2.489, 24.7], [8.533, 4.372, 22.662], [10.108, 0.764, 20.707], [9.834, 9.485, 24.687], [7.073, 7.735, 26.454], [7.51, 2.592, 22.51], [1.864, 9.482, 24.495], [1.868, 5.985, 24.496], [4.81, 0.791, 21.195], [7.242, 5.989, 22.391], [4.259, 0.74, 26.508], [5.047, 7.777, 20.82], [3.116, 5.984, 26.083], [0.365, 3.703, 16.416], [1.822, 9.468, 22.44], [4.886, 4.149, 20.84], [6.003, 0.858, 22.895], [8.745, 6.035, 20.783], [6.118, 5.932, 20.595], [0.455, 4.239, 24.981], [4.62, 8.617, 16.593], [1.821, 7.737, 26.452], [8.567, 0.862, 22.302], [3.627, 7.402, 19.212], [8.368, 9.484, 26.084], [7.07, 0.739, 26.463], [7.74, 6.413, 19.006], [5.857, 7.592, 22.73], [4.261, 4.231, 26.503], [0.454, 7.739, 24.977], [5.702, 7.736, 24.984], [6.395, 3.866, 18.919], [8.591, 9.522, 20.552], [5.924, 4.321, 22.749], [6.288, 8.028, 19.139], [3.471, 3.377, 21.865], [0.773, 2.309, 20.704], [6.106, 2.495, 21.013], [2.438, 9.642, 15.105], [1.391, 7.494, 19.96], [8.807, 9.436, 18.741], [3.318, 3.274, 17.038], [2.484, 5.962, 19.958], [1.447, 5.63, 18.095], [6.81, 6.037, 17.229], [9.07, 7.746, 18.469], [1.26, 9.942, 20.492], [7.307, 2.391, 18.987], [2.5, 7.019, 15.721], [8.15, 4.575, 15.185], [8.038, 2.259, 17.509], [1.076, 5.235, 20.696], [4.026, -0.509, 19.412], [6.337, 0.912, 19.131], [7.553, 9.788, 17.542], [4.179, 6.073, 12.468], [1.947, 1.163, 17.949], [6.691, 5.342, 15.566], [8.562, 2.433, 20.221], [2.507, 8.927, 19.593], [3.46, 1.869, 17.908], [0.044, 5.167, 17.155], [3.538, 6.048, 21.393], [9.856, 0.31, 18.756], [0.63, 0.645, 22.791], [6.382, 6.589, 14.473], [10.28, 6.341, 15.992], [2.878, 8.544, 16.272], [4.621, 0.826, 17.085], [3.587, 4.792, 19.214]]}, "run_times": ["melt and quench of 2 cells with the learned potential PET-MAD, 64 runs (177 atoms): 2,318 to 9,558 s each on 4 vCPUs (AMD EPYC, Intel Xeon).", "r²SCAN relaxation, 124 runs (177 atoms): 171 to 2,116 s each on 16 vCPUs (AMD EPYC, Intel Xeon).", "HSE06 single point, 3 runs (177 atoms): 938 to 993 s each on 16 vCPUs (AMD EPYC)."]}